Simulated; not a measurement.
{"formula": "CoGa3", "space_group": "P4_2/mnm", "property": "relaxed structure and ground state", "method": {"name": "B3LYP", "program": "dft", "in_general": "The crystal is relaxed with density functional theory in a plane-wave PAW code, using B3LYP, a hybrid functional that was fitted to molecules, with a fifth of exact exchange, with spin. DFT starts from a learned potential's guess (PET-MAD or PET-OMat) where that lies near the starting structure, and from the starting structure too where the guess goes far. A few collinear magnetic orders are tried wherever a moment survives, and the relaxation keeps the starting symmetry unless such an order lowers it. All this is at 0 K, for perfectly ordered crystals, without zero-point energy, spin–orbit coupling, a Hubbard U or long-range dispersion forces. Here r²SCAN relaxes each crystal first and searches its magnetic orders. B3LYP then relaxes it again on a coarser k-mesh, and its energy is corrected to the usual mesh by the change that r²SCAN shows between the two. In HSE06, where we tested it, that leaves an error of about 2 meV per atom in an insulator, and up to 20 in a metal. Where both functionals give a crystal no moments and a gap of over 0.15 eV, and r²SCAN shows that the coarser mesh displaces its structure, that is corrected in the same way.", "caveats": ["The hcp Co that was compared keeps the crystal's symmetry. In our tests in HSE06, a state of its d orbitals with lower symmetry lay up to 0.11 eV per atom below that, though still above fcc Co."]}, "notes": ["B3LYP began from r²SCAN's result, and ran on a coarser k-mesh. Its energy is corrected to the usual mesh by the change that r²SCAN shows between the two, which in a metal leaves it uncertain by 5 to 20 meV per atom.", "The hcp Co that was compared keeps the crystal's symmetry. In our tests in HSE06, a state of its d orbitals with lower symmetry lay up to 0.11 eV per atom below that, though still above fcc Co."], "structure": {"cell": {"a": 6.278, "c": 6.532}, "sites": [["Co", "4f", 0.1602, 0.1602, 0], ["Ga", "4c", 0, 0.5, 0], ["Ga", "8j", 0.3501, 0.3501, 0.2583]], "relaxed_in": "B3LYP", "starting_structure": "a measured one from the Crystallography Open Database", "before_relaxation": {"space_group": "P4_2/mnm", "cell": {"a": 6.23, "c": 6.431}, "sites": [["Co", "4f", 0.1538, 0.1538, 0], ["Ga", "4c", 0, 0.5, 0], ["Ga", "8j", 0.348, 0.348, 0.2546]]}}, "values": {"volume_Å3_per_atom": 16.09, "density_g_per_cm3": 6.92, "formation_energy_eV_per_atom": -0.103, "band_gap_eV": 0.0, "magnetic_order": "none"}, "measured": ["Measured at an unlisted temperature: a = 6.230 Å and c = 6.431 Å (Journal of Solid State Chemistry 164, 100, 2002; COD 1536084). The relaxed volume is 3.1% larger. In the measured cell, the relaxed fractional coordinates put every atom within 0.06 Å of its measured place. One Co atom's nearest Co in the measured crystal lies at 2.71 Å, and in the relaxed one those two lie 2.84 Å apart. Either the calculation or the measurement may be at fault, since published coordinates are often much less sure than the cell."], "notes_on_the_results": {"notes": ["Relaxed CoGa₃: space group P4_2/mnm, 16 atoms in the primitive cell, 16.09 Å³ per atom, 6.92 g/cm³", "Neighbours: Co has 8 Ga (2 at 2.36, 2 at 2.39 and 4 at 2.51 Å). Ga1 has 2 Co at 2.36 Å (180° apart) and 8 Ga (4 at 2.87 and 4 at 2.93 Å). Ga2 has 3 Co (1 at 2.39 and 2 at 2.51 Å) and 5 Ga (1 at 2.66, 2 at 2.87 and 2 at 2.93 Å). The shortest Co–Co distance is 2.85 Å.", "Formation energy: −0.103 eV per atom, from ferromagnetic fcc Co (space group Fm-3m; B3LYP puts this form 191 meV per atom lower than hcp Co) and α-Ga (space group Cmce).", "Magnetism: no moments. No lower state with moments came from a search in r²SCAN, or from a start with high spins in B3LYP.", "r²SCAN had relaxed the crystal to 15.28 Å³ per atom.", "Band gap (B3LYP): none, so it is a metal."]}, "run_times": {"this_calculation": ["r²SCAN single point, 8 runs (16 atoms): from 13 s (54 k-points) to 30 s (320 k-points) on 4 vCPUs (AMD EPYC), summing to 2.8 min.", "r²SCAN single point, 5 runs (spin-polarised, light settings): from 13 s (16 atoms, 128 k-points) to 30 s (32 atoms, 4×4×4 k-mesh) on 16 vCPUs (AMD EPYC), summing to 1.8 min.", "r²SCAN relaxation (16 atoms, 150 k-points, 5 steps): 11 s on 16 vCPUs (AMD EPYC).", "B3LYP single point, 3 runs (16 atoms, 54 k-points): from 91 s to 2.6 min (spin-polarised) on 16 vCPUs (AMD EPYC), summing to 6.2 min.", "B3LYP relaxation (16 atoms, 54 k-points, 5 steps): 8.7 min on 16 vCPUs (Intel Xeon).", "Together these used 4.7 vCPU-hours."]}}